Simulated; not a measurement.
{"formula": "Hf8C2O", "space_group": "C2/m", "property": "relaxed structure and formation energy", "method": {"name": "r²SCAN", "program": "dft", "known_error": "On alloys and other crystals with few anions or none in our tests, it missed measured formation enthalpies by 0.05 eV per atom and volumes by 1.5% on average. Its competing phases and elements may have used any of our builds. Put on one zero, their energies agreed within 0.13 meV per atom in nine of ten, but about one magnetic run in fifty ended in another state."}, "notes": ["A learned potential took the relaxation's first steps, and DFT finished it. No distortion of lower symmetry was looked for, except any that an order of spins or orbitals brings, so the crystal may be unstable against one.", "The values with spin–orbit coupling rest on a further run, with no atom moved. All the others leave it out.", "The hull is built from a list of measured and predicted phases of these elements, in the same method. Most of those were relaxed by a learned potential and then loosely by DFT, which in a few left the potential's cell as it was.", "In our tests the cohesive energies of 22 transition metals missed by 0.4 eV per atom on average, and a compound carries its elements' errors in proportion.", "The states at the Fermi level are averaged over about 0.1 eV.", "A label such as Hf1 counts that element's sites, in the structure's order.", "The formation energy is relative to hcp Hf, graphite and O₂ molecules.", "Our list of phases has no other structure of this formula, so none was compared."], "values": {"formation_energy_eV_per_atom": -0.882, "energy_above_hull_meV_per_atom": 84, "cohesive_energy_eV_per_atom": 7.15, "band_gap_eV": 0.0, "states_at_fermi_level_per_eV_per_atom": 0.37, "unenhanced_sommerfeld_coefficient_mJ_per_K2_per_mol_of_atoms": 0.88, "density_g_per_cm3": 12.81, "volume_Å3_per_atom": 17.3, "magnetic_order": "none", "formation_energy_with_spin_orbit_eV_per_atom": -0.882, "band_gap_with_spin_orbit_eV": 0.0, "states_at_fermi_level_with_spin_orbit_per_eV_per_atom": 0.37, "dimensions_of_bonding": 3, "is_polar": false, "nearest_neighbours_Å": {"Hf–C": 2.17, "Hf–O": 2.21}, "neighbours": {"Hf1": "1 C at 2.17 Å, 1 O at 2.21 Å (C–Hf–O 144°) and 10 Hf at 2.99 to 3.30 Å", "Hf2": "3 C (1 at 2.28, 1 at 2.43 and 1 at 2.45 Å) and 12 Hf at 3.11 to 3.33 Å", "Hf3": "1 C at 2.21 Å, 1 O at 2.26 Å (C–Hf–O 138°) and 11 Hf at 2.99 to 3.33 Å", "C": "6 Hf at 2.17 to 2.45 Å [CHf₆ octahedron, uneven bonds]", "O": "6 Hf (2 at 2.21 and 4 at 2.26 Å) [OHf₆ octahedron, angles 85 to 95°]"}, "lowest_mixture_of_other_formulas": [{"formula": "Hf6O", "space_group": "P-31c", "share_of_atoms": 0.521, "formation_energy_eV_per_atom": -0.865, "structure_is_by_analogy": true}, {"formula": "Hf3C2", "space_group": "Fddd", "share_of_atoms": 0.455, "formation_energy_eV_per_atom": -0.929, "structure_is_from": "Alexandria"}, {"formula": "HfO2", "space_group": "P2_1/c", "share_of_atoms": 0.025, "formation_energy_eV_per_atom": -3.802, "structure_is_from": "the Materials Project"}], "energy_above_that_mixture_meV_per_atom": 84}, "structure": {"cell": {"a": 10.23, "b": 7.636, "c": 4.873, "beta": 90.62}, "sites": [["Hf", "4i", 0.1752, 0, 0.7378], ["Hf", "4i", 0.3899, 0, 0.2471], ["Hf", "8j", 0.105, 0.2114, 0.2421], ["C", "4i", 0.3871, 0, 0.7451], ["O", "2a", 0, 0, 0]], "relaxed_in": "r²SCAN", "before_relaxation": {"source": "a calculated one from the Alexandria database", "space_group": "C2/m", "cell": {"a": 10.268, "b": 7.67, "c": 4.876, "beta": 90.67}, "sites": [["Hf", "4i", 0.1749, 0, 0.7378], ["Hf", "4i", 0.3901, 0, 0.2471], ["Hf", "8j", 0.1049, 0.2118, 0.2423], ["C", "4i", 0.3875, 0, 0.7449], ["O", "2a", 0, 0, 0]]}}, "notes_on_the_results": {"notes": ["Through their 1 C and 1 O, Hf1 and Hf3 each share corners with 10 Hf (Hf–O/C–Hf 85 to 180°). Through its 3 C, Hf2 shares edges with 2 Hf, and corners with 11 Hf (Hf–C–Hf 88 to 180°).", "No lower state came from starting with parallel spins."]}, "run_times": {"relaxation_and_ground_state": ["The learned potential PET-MAD, first guess at the structure, which DFT may not use (11 atoms): 16 s on 4 vCPUs (AMD EPYC).", "r²SCAN single point, 5 runs (11 atoms): from 24 s (192 k-points, spin-polarised, light settings) to 90 s (480 k-points) on 4 vCPUs, summing to 3.9 min.", "r²SCAN relaxation (11 atoms, 192 k-points, 6 steps): 96 s on 4 vCPUs (Intel Xeon Platinum 8259CL).", "r²SCAN single point with band energies (11 atoms, 240 k-points, bands at 348 k-points): 53 s on 4 vCPUs (Intel Xeon 6975P-C).", "r²SCAN single point with density of states (11 atoms, 90 k-points, 720-point k-mesh for the density of states): 43 s on 4 vCPUs (Intel Xeon 6975P-C).", "r²SCAN+SOC single point with density of states (11 atoms, 90 k-points, 720-point k-mesh for the density of states): 49 s on 16 vCPUs (AMD EPYC).", "Together these used 43 vCPU-minutes."]}}